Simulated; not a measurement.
{"material": "amorphous Ta₂O₅ on GaN", "family": "amorphous insulators on GaN and silicon carbide", "design": {"channel": "GaN", "host": "Ta", "guest": null, "share": 0.2, "nitrogen": 0}, "what": "one periodic stack of amorphous Ta₂O₅ and GaN(0001), with two interfaces", "formula": "Ga120Ta30H18N120O84", "method": "Quenched from the melt with the learned potential PET-MAD, and partly relaxed in r²SCAN with the channel's inner planes held. The barriers use this stack's line-up, HSE06 edges for the channel, and dielectric-dependent PBE0 edges for the vibrating glass. The channel is two mirrored halves, whose backs are capped with hydrogen and face each other across a gap.", "check_against_measurements": {"summary": "Barriers for holes were compared with 18 photoemission values from three groups, mostly of simple oxides on GaN. A change of insulator within one group's values was 0.63 eV off, against 1.03 eV for predicting no change, but among the metal oxides alone it was hardly better than predicting no change. Barriers for electrons failed the same check (1.6 eV off, no better than no change), and oxynitrides, the interface's own dipole and the other properties are unchecked.", "properties": {"barrier for holes": {"bar": "missed, with an error in a change of 0.63 eV, where 0.5 was allowed and predicting no change gives 1.03", "least_change_taken_as_resolved": "0.65 eV"}}, "failed": {"barrier for electrons": "an error in a change of 1.63 eV, against a bar of 0.50 and 1.60 for predicting no change"}}, "caveats": ["The hybrid's gaps of these glasses can miss those of real films by about 2 eV either way. Silica's is 9.9 eV against a measured 8.9 (Afanas'ev and Stesmans, 2000), and MgO's barriers on GaN are 2.3 eV for holes and 0.1 for electrons, against a measured 1.2 and 2.8 (Supardan and colleagues, 2019)."], "caution": "Some of these results are doubtful; see the notes after them.", "against_photoemission": "In this design's mean, the insulator's conduction edge over the channel's valence edge is 0.82 eV above one group's measured value, and the barrier for holes is 0.46 eV above one group's measured value.", "quench_ps": 13.8, "barriers_ev": {"electrons": 1.381, "holes": 1.144}, "r2scan_gap_at_one_k_point_ev": 2.412, "largest_force_left_ev_angstrom": 0.079, "structure_from_learned_potential": {"lattice_angstrom": [[9.567, 5.524, 0.0], [-9.567, 5.524, 0.0], [0.0, 0.0, 47.234]], "sites_fractional": [["Ga", 0.0037, 0.5029, 0.5936], ["Ga", 0.1691, 0.8374, 0.5948], ["Ga", 0.9988, 0.0, 0.5956], ["Ga", 0.1726, 0.3358, 0.5942], ["Ga", 0.3363, 0.6695, 0.5952], ["Ga", 0.3414, 0.1694, 0.5939], ["Ga", 0.5089, 0.506, 0.5944], ["Ga", 0.6643, 0.8301, 0.5916], ["Ga", 0.5037, 0.0019, 0.5919], ["Ga", 0.6734, 0.3411, 0.5952], ["Ga", 0.8405, 0.6701, 0.5922], ["Ga", 0.8362, 0.1714, 0.5939], ["N", 0.1696, 0.6709, 0.5811], ["N", 0.336, 0.0008, 0.5798], ["N", 0.1698, 0.1664, 0.5823], ["N", 0.3401, 0.5039, 0.5812], ["N", 0.4985, 0.8341, 0.5792], ["N", 0.5055, 0.3373, 0.5807], ["N", 0.6731, 0.6691, 0.579], ["N", 0.8327, 0.0019, 0.5812], ["N", 0.6685, 0.1716, 0.5808], ["N", 0.8389, 0.5018, 0.5794], ["N", 0.0058, 0.8397, 0.5804], ["N", 0.0056, 0.3352, 0.5803], ["Ga", 0.1672, 0.6675, 0.5396], ["Ga", 0.3332, 0.9997, 0.5389], ["Ga", 0.167, 0.1664, 0.5399], ["Ga", 0.3347, 0.5009, 0.5396], ["Ga", 0.4989, 0.8329, 0.5385], ["Ga", 0.5012, 0.334, 0.5394], ["Ga", 0.6671, 0.6663, 0.5385], ["Ga", 0.8335, 0.0005, 0.5393], ["Ga", 0.667, 0.1679, 0.5392], ["Ga", 0.8339, 0.4997, 0.5388], ["Ga", 0.0012, 0.8345, 0.5392], ["Ga", 0.0009, 0.3338, 0.5391], ["N", 0.0, 0.5, 0.5255], ["N", 0.1667, 0.8333, 0.5255], ["N", 0.0, 0.0, 0.5255], ["N", 0.1667, 0.3333, 0.5255], ["N", 0.3333, 0.6667, 0.5255], ["N", 0.3333, 0.1667, 0.5255], ["N", 0.5, 0.5, 0.5255], ["N", 0.6667, 0.8333, 0.5255], ["N", 0.5, 0.0, 0.5255], ["N", 0.6667, 0.3333, 0.5255], ["N", 0.8333, 0.6667, 0.5255], ["N", 0.8333, 0.1667, 0.5255], ["Ga", 0.0, 0.5, 0.484], ["Ga", 0.1667, 0.8333, 0.484], ["Ga", 0.0, 0.0, 0.484], ["Ga", 0.1667, 0.3333, 0.484], ["Ga", 0.3333, 0.6667, 0.484], ["Ga", 0.3333, 0.1667, 0.484], ["Ga", 0.5, 0.5, 0.484], ["Ga", 0.6667, 0.8333, 0.484], ["Ga", 0.5, 0.0, 0.484], ["Ga", 0.6667, 0.3333, 0.484], ["Ga", 0.8333, 0.6667, 0.484], ["Ga", 0.8333, 0.1667, 0.484], ["N", 0.1667, 0.6667, 0.4705], ["N", 0.3333, 1.0, 0.4705], ["N", 0.1667, 0.1667, 0.4705], ["N", 0.3333, 0.5, 0.4705], ["N", 0.5, 0.8333, 0.4705], ["N", 0.5, 0.3333, 0.4705], ["N", 0.6667, 0.6667, 0.4705], ["N", 0.8333, 1.0, 0.4705], ["N", 0.6667, 0.1667, 0.4705], ["N", 0.8333, 0.5, 0.4705], ["N", 0.0, 0.8333, 0.4705], ["N", 1.0, 0.3333, 0.4705], ["Ga", 0.1667, 0.6667, 0.4291], ["Ga", 0.3333, 1.0, 0.4291], ["Ga", 0.1667, 0.1667, 0.4291], ["Ga", 0.3333, 0.5, 0.4291], ["Ga", 0.5, 0.8333, 0.4291], ["Ga", 0.5, 0.3333, 0.4291], ["Ga", 0.6667, 0.6667, 0.4291], ["Ga", 0.8333, 1.0, 0.4291], ["Ga", 0.6667, 0.1667, 0.4291], ["Ga", 0.8333, 0.5, 0.4291], ["Ga", 0.0, 0.8333, 0.4291], ["Ga", 1.0, 0.3333, 0.4291], ["N", 0.0, 0.5, 0.4155], ["N", 0.1667, 0.8333, 0.4155], ["N", 0.0, 0.0, 0.4155], ["N", 0.1667, 0.3333, 0.4155], ["N", 0.3333, 0.6667, 0.4155], ["N", 0.3333, 0.1667, 0.4155], ["N", 0.5, 0.5, 0.4155], ["N", 0.6667, 0.8333, 0.4155], ["N", 0.5, 0.0, 0.4155], ["N", 0.6667, 0.3333, 0.4155], ["N", 0.8333, 0.6667, 0.4155], ["N", 0.8333, 0.1667, 0.4155], ["Ga", 0.0, 0.5, 0.3741], ["Ga", 0.1667, 0.8333, 0.3741], ["Ga", 0.0, 0.0, 0.3741], ["Ga", 0.1667, 0.3333, 0.3741], ["Ga", 0.3333, 0.6667, 0.3741], ["Ga", 0.3333, 0.1667, 0.3741], ["Ga", 0.5, 0.5, 0.3741], ["Ga", 0.6667, 0.8333, 0.3741], ["Ga", 0.5, 0.0, 0.3741], ["Ga", 0.6667, 0.3333, 0.3741], ["Ga", 0.8333, 0.6667, 0.3741], ["Ga", 0.8333, 0.1667, 0.3741], ["N", 0.1667, 0.6667, 0.3605], ["N", 0.3333, 1.0, 0.3605], ["N", 0.1667, 0.1667, 0.3605], ["N", 0.3333, 0.5, 0.3605], ["N", 0.5, 0.8333, 0.3605], ["N", 0.5, 0.3333, 0.3605], ["N", 0.6667, 0.6667, 0.3605], ["N", 0.8333, 1.0, 0.3605], ["N", 0.6667, 0.1667, 0.3605], ["N", 0.8333, 0.5, 0.3605], ["N", 0.0, 0.8333, 0.3605], ["N", 1.0, 0.3333, 0.3605], ["H", 0.3333, 1.0, 0.3389], ["H", 0.1667, 0.1667, 0.3389], ["H", 0.3333, 0.5, 0.3389], ["H", 0.5, 0.8333, 0.3389], ["H", 0.6667, 0.6667, 0.3389], ["H", 0.6667, 0.1667, 0.3389], ["H", 0.8333, 0.5, 0.3389], ["H", 0.0, 0.8333, 0.3389], ["H", 1.0, 0.3333, 0.3389], ["Ga", 0.9944, 0.4974, 0.9993], ["Ga", 0.1608, 0.8292, 0.0007], ["Ga", 0.9978, 0.001, 0.9993], ["Ga", 0.1626, 0.3319, 0.0024], ["Ga", 0.3283, 0.6609, 0.002], ["Ga", 0.3293, 0.1629, 0.0013], ["Ga", 0.4976, 0.4992, 0.0002], ["Ga", 0.6664, 0.8337, 0.9987], ["Ga", 0.4966, 0.9976, 0.9984], ["Ga", 0.6614, 0.3318, 0.002], ["Ga", 0.8319, 0.6675, 0.9994], ["Ga", 0.8313, 0.1675, 0.9996], ["N", 0.1609, 0.6625, 0.0143], ["N", 0.3301, 0.9961, 0.013], ["N", 0.1631, 0.1639, 0.0144], ["N", 0.3319, 0.4975, 0.0148], ["N", 0.4976, 0.8312, 0.0123], ["N", 0.4959, 0.3316, 0.0141], ["N", 0.6636, 0.6653, 0.0131], ["N", 0.8307, 0.0019, 0.0133], ["N", 0.6617, 0.1635, 0.0134], ["N", 0.8304, 0.5003, 0.0134], ["N", 0.9975, 0.8338, 0.0137], ["N", 0.9968, 0.334, 0.0138], ["Ga", 0.1654, 0.6658, 0.0552], ["Ga", 0.3332, 0.9992, 0.0547], ["Ga", 0.1657, 0.1655, 0.0552], ["Ga", 0.3336, 0.4997, 0.0555], ["Ga", 0.5005, 0.8336, 0.0543], ["Ga", 0.4995, 0.3335, 0.0552], ["Ga", 0.6664, 0.6667, 0.0545], ["Ga", 0.8333, 0.0004, 0.0545], ["Ga", 0.666, 0.1657, 0.0547], ["Ga", 0.8338, 0.5009, 0.0548], ["Ga", 0.9997, 0.8336, 0.0547], ["Ga", 0.9993, 0.3337, 0.055], ["N", 0.0, 0.5, 0.0685], ["N", 0.1667, 0.8333, 0.0685], ["N", 0.0, 0.0, 0.0685], ["N", 0.1667, 0.3333, 0.0685], ["N", 0.3333, 0.6667, 0.0685], ["N", 0.3333, 0.1667, 0.0685], ["N", 0.5, 0.5, 0.0685], ["N", 0.6667, 0.8333, 0.0685], ["N", 0.5, 0.0, 0.0685], ["N", 0.6667, 0.3333, 0.0685], ["N", 0.8333, 0.6667, 0.0685], ["N", 0.8333, 0.1667, 0.0685], ["Ga", 0.0, 0.5, 0.11], ["Ga", 0.1667, 0.8333, 0.11], ["Ga", 0.0, 0.0, 0.11], ["Ga", 0.1667, 0.3333, 0.11], ["Ga", 0.3333, 0.6667, 0.11], ["Ga", 0.3333, 0.1667, 0.11], ["Ga", 0.5, 0.5, 0.11], ["Ga", 0.6667, 0.8333, 0.11], ["Ga", 0.5, 0.0, 0.11], ["Ga", 0.6667, 0.3333, 0.11], ["Ga", 0.8333, 0.6667, 0.11], ["Ga", 0.8333, 0.1667, 0.11], ["N", 0.1667, 0.6667, 0.1235], ["N", 0.3333, 1.0, 0.1235], ["N", 0.1667, 0.1667, 0.1235], ["N", 0.3333, 0.5, 0.1235], ["N", 0.5, 0.8333, 0.1235], ["N", 0.5, 0.3333, 0.1235], ["N", 0.6667, 0.6667, 0.1235], ["N", 0.8333, 1.0, 0.1235], ["N", 0.6667, 0.1667, 0.1235], ["N", 0.8333, 0.5, 0.1235], ["N", 0.0, 0.8333, 0.1235], ["N", 1.0, 0.3333, 0.1235], ["Ga", 0.1667, 0.6667, 0.165], ["Ga", 0.3333, 1.0, 0.165], ["Ga", 0.1667, 0.1667, 0.165], ["Ga", 0.3333, 0.5, 0.165], ["Ga", 0.5, 0.8333, 0.165], ["Ga", 0.5, 0.3333, 0.165], ["Ga", 0.6667, 0.6667, 0.165], ["Ga", 0.8333, 1.0, 0.165], ["Ga", 0.6667, 0.1667, 0.165], ["Ga", 0.8333, 0.5, 0.165], ["Ga", 0.0, 0.8333, 0.165], ["Ga", 1.0, 0.3333, 0.165], ["N", 0.0, 0.5, 0.1785], ["N", 0.1667, 0.8333, 0.1785], ["N", 0.0, 0.0, 0.1785], ["N", 0.1667, 0.3333, 0.1785], ["N", 0.3333, 0.6667, 0.1785], ["N", 0.3333, 0.1667, 0.1785], ["N", 0.5, 0.5, 0.1785], ["N", 0.6667, 0.8333, 0.1785], ["N", 0.5, 0.0, 0.1785], ["N", 0.6667, 0.3333, 0.1785], ["N", 0.8333, 0.6667, 0.1785], ["N", 0.8333, 0.1667, 0.1785], ["Ga", 0.0, 0.5, 0.2199], ["Ga", 0.1667, 0.8333, 0.2199], ["Ga", 0.0, 0.0, 0.2199], ["Ga", 0.1667, 0.3333, 0.2199], ["Ga", 0.3333, 0.6667, 0.2199], ["Ga", 0.3333, 0.1667, 0.2199], ["Ga", 0.5, 0.5, 0.2199], ["Ga", 0.6667, 0.8333, 0.2199], ["Ga", 0.5, 0.0, 0.2199], ["Ga", 0.6667, 0.3333, 0.2199], ["Ga", 0.8333, 0.6667, 0.2199], ["Ga", 0.8333, 0.1667, 0.2199], ["N", 0.1667, 0.6667, 0.2335], ["N", 0.3333, 1.0, 0.2335], ["N", 0.1667, 0.1667, 0.2335], ["N", 0.3333, 0.5, 0.2335], ["N", 0.5, 0.8333, 0.2335], ["N", 0.5, 0.3333, 0.2335], ["N", 0.6667, 0.6667, 0.2335], ["N", 0.8333, 1.0, 0.2335], ["N", 0.6667, 0.1667, 0.2335], ["N", 0.8333, 0.5, 0.2335], ["N", 0.0, 0.8333, 0.2335], ["N", 1.0, 0.3333, 0.2335], ["H", 0.3333, 1.0, 0.2551], ["H", 0.1667, 0.1667, 0.2551], ["H", 0.3333, 0.5, 0.2551], ["H", 0.5, 0.8333, 0.2551], ["H", 0.6667, 0.6667, 0.2551], ["H", 0.6667, 0.1667, 0.2551], ["H", 0.8333, 0.5, 0.2551], ["H", 0.0, 0.8333, 0.2551], ["H", 1.0, 0.3333, 0.2551], ["O", 0.1458, 0.7899, 0.9622], ["O", 0.2407, 0.1504, 0.7976], ["Ta", 0.1702, 0.6592, 0.9424], ["Ta", 0.874, 0.9112, 0.6682], ["O", 0.1555, 0.0684, 0.7381], ["O", 0.8599, 0.7825, 0.8561], ["Ta", 0.3399, 0.7212, 0.7082], ["O", 0.6196, 0.6151, 0.7517], ["Ta", 0.4005, 0.1222, 0.8086], ["Ta", 0.3523, 0.0009, 0.6527], ["Ta", 0.7308, 0.8206, 0.8734], ["O", 0.5591, 0.6919, 0.8581], ["Ta", 0.6321, 0.4563, 0.7606], ["O", 0.7439, 0.4334, 0.733], ["O", 0.6766, 0.2193, 0.8598], ["O", 0.6931, 0.84, 0.9605], ["O", 0.9263, 0.2787, 0.879], ["O", 0.324, 0.174, 0.9621], ["O", 0.3207, 0.7996, 0.9202], ["O", 0.1081, 0.5517, 0.8462], ["O", 0.1927, 0.6673, 0.7886], ["Ta", 0.8383, 0.8361, 0.9405], ["O", 0.5476, 0.9514, 0.889], ["O", 0.9066, 0.0057, 0.7042], ["Ta", 0.5589, 0.2542, 0.7045], ["Ta", 0.6803, 0.7846, 0.7738], ["Ta", 0.2924, 0.2215, 0.7608], ["O", 0.6681, 0.1643, 0.9174], ["O", 0.3314, 0.6174, 0.7434], ["O", 0.9568, 0.7228, 0.7325], ["O", 0.3638, 0.0596, 0.7667], ["O", 0.8692, 0.52, 0.6821], ["O", 0.4909, 0.998, 0.9594], ["Ta", 0.1879, 0.7359, 0.8253], ["Ta", 0.7942, 0.3282, 0.9405], ["Ta", 0.5137, 0.0167, 0.7606], ["O", 0.0046, 0.3724, 0.6782], ["O", 0.3142, 0.6578, 0.6346], ["O", 0.336, 0.043, 0.9059], ["Ta", 0.1718, 0.4875, 0.654], ["O", 0.6161, 0.9131, 0.7701], ["Ta", 0.7051, 0.5491, 0.6546], ["O", 0.4496, 0.2286, 0.8444], ["O", 0.3624, 0.7375, 0.8348], ["O", 0.3949, 0.1083, 0.6883], ["O", 0.7204, 0.7308, 0.9076], ["O", 0.6928, 0.2299, 0.6829], ["O", 0.8532, 0.6675, 0.6303], ["O", 0.6458, 0.4973, 0.8413], ["O", 0.2478, 0.4823, 0.8049], ["O", 0.8305, 0.2051, 0.6318], ["O", 0.0186, 0.8816, 0.6861], ["Ta", 0.1565, 0.9412, 0.8873], ["O", 0.7204, 0.386, 0.634], ["O", 0.6695, 0.3446, 0.9624], ["O", 0.9818, 0.9892, 0.961], ["O", 0.9637, 0.9869, 0.634], ["O", 0.0156, 0.4942, 0.6329], ["O", 0.5195, 0.354, 0.8925], ["O", 0.6093, 0.1583, 0.7358], ["Ta", 0.742, 0.0948, 0.8796], ["O", 0.2894, 0.9383, 0.8214], ["O", 0.8476, 0.8784, 0.7522], ["O", 0.0252, 0.4776, 0.7471], ["O", 0.4995, 0.9825, 0.6327], ["O", 0.3398, 0.4227, 0.8522], ["Ta", 0.1905, 0.5099, 0.7678], ["O", 0.0107, 0.8789, 0.9116], ["O", 0.5932, 0.7724, 0.6276], ["O", 0.5904, 0.4096, 0.6839], ["O", 0.4669, 0.475, 0.9612], ["Ta", 0.4055, 0.598, 0.8295], ["O", 0.0935, 0.5539, 0.9075], ["O", 0.1878, 0.3547, 0.6335], ["O", 0.1669, 0.32, 0.9634], ["O", 0.8616, 0.5171, 0.8545], ["O", 0.8069, 0.4245, 0.9022], ["Ta", 0.4651, 0.9889, 0.9203], ["O", 0.4848, 0.3238, 0.7854], ["O", 0.5151, 0.7513, 0.6918], ["O", 0.2213, 0.3423, 0.7586], ["O", 0.8362, 0.2136, 0.9619], ["O", 0.1434, 0.6699, 0.7054], ["O", 0.7417, 0.7203, 0.674], ["O", 0.1818, 0.0975, 0.866], ["O", 0.2822, 0.6192, 0.9641], ["Ta", 0.9569, 0.5658, 0.7185], ["O", 0.7611, 0.5306, 0.7897], ["O", 0.38, 0.8619, 0.6768], ["O", 0.4603, 0.3088, 0.7342], ["O", 0.1485, 0.7978, 0.8667], ["O", 0.5224, 0.6553, 0.7989], ["Ta", 0.3452, 0.2826, 0.8712], ["O", 0.27, 0.2987, 0.9069], ["O", 0.0068, 0.7103, 0.8166], ["Ta", 0.6673, 0.3776, 0.8681], ["Ta", 0.3137, 0.3201, 0.9458], ["O", 0.5544, 0.5087, 0.6321], ["O", 0.3834, 0.1554, 0.6313], ["Ta", 0.9837, 0.4686, 0.8758], ["O", 0.8062, 0.9901, 0.9014], ["O", 0.786, 0.7796, 0.8046], ["O", 0.8349, 0.6917, 0.9608], ["O", 0.9787, 0.4963, 0.9583], ["O", 0.7429, 0.9847, 0.8503], ["O", 0.7286, 0.9712, 0.6653], ["O", 0.2736, 0.542, 0.6875], ["Ta", 0.5445, 0.8488, 0.6573], ["Ta", 0.9906, 0.9169, 0.7247], ["O", 0.398, 0.8714, 0.7353], ["Ta", 0.8196, 0.647, 0.8248], ["Ta", 0.8437, 0.3368, 0.6574], ["O", 0.1925, 0.8728, 0.6342], ["O", 0.5573, 0.1035, 0.7989]]}, "structure_after_r2scan": {"lattice_angstrom": [[9.567, 5.524, 0.0], [-9.567, 5.524, 0.0], [0.0, 0.0, 47.234]], "sites_fractional": [["Ga", 0.0036, 0.5006, 0.5937], ["Ga", 0.1704, 0.8347, 0.5943], ["Ga", 0.0012, 0.999, 0.5953], ["Ga", 0.1709, 0.3331, 0.5942], ["Ga", 0.3351, 0.666, 0.595], ["Ga", 0.3419, 0.1659, 0.5945], ["Ga", 0.5073, 0.503, 0.5948], ["Ga", 0.6616, 0.8262, 0.5918], ["Ga", 0.5045, 0.9999, 0.5922], ["Ga", 0.6724, 0.3397, 0.5944], ["Ga", 0.8397, 0.6722, 0.5945], ["Ga", 0.8363, 0.1691, 0.5936], ["N", 0.169, 0.6678, 0.5807], ["N", 0.337, 0.9987, 0.5797], ["N", 0.1714, 0.1655, 0.5822], ["N", 0.339, 0.5008, 0.5813], ["N", 0.4976, 0.8319, 0.5791], ["N", 0.5042, 0.3346, 0.5807], ["N", 0.672, 0.6662, 0.5794], ["N", 0.8321, 0.9986, 0.5816], ["N", 0.6689, 0.1704, 0.5807], ["N", 0.8393, 0.5048, 0.5804], ["N", 0.0056, 0.8365, 0.5807], ["N", 0.0047, 0.3334, 0.58], ["Ga", 0.1671, 0.6672, 0.5394], ["Ga", 0.3334, 0.9996, 0.5389], ["Ga", 0.1675, 0.1664, 0.5399], ["Ga", 0.3345, 0.5005, 0.5397], ["Ga", 0.4988, 0.8327, 0.5384], ["Ga", 0.5006, 0.3336, 0.5394], ["Ga", 0.6674, 0.6659, 0.5388], ["Ga", 0.8334, 0.9999, 0.5395], ["Ga", 0.6668, 0.1677, 0.5391], ["Ga", 0.8343, 0.5011, 0.5393], ["Ga", 0.0007, 0.8335, 0.5394], ["Ga", 0.0009, 0.3337, 0.539], ["N", 0.0, 0.5, 0.5255], ["N", 0.1667, 0.8333, 0.5255], ["N", 0.0, 0.0, 0.5255], ["N", 0.1667, 0.3333, 0.5255], ["N", 0.3333, 0.6667, 0.5255], ["N", 0.3333, 0.1667, 0.5255], ["N", 0.5, 0.5, 0.5255], ["N", 0.6667, 0.8333, 0.5255], ["N", 0.5, 0.0, 0.5255], ["N", 0.6667, 0.3333, 0.5255], ["N", 0.8333, 0.6667, 0.5255], ["N", 0.8333, 0.1667, 0.5255], ["Ga", 0.0, 0.5, 0.484], ["Ga", 0.1667, 0.8333, 0.484], ["Ga", 0.0, 0.0, 0.484], ["Ga", 0.1667, 0.3333, 0.484], ["Ga", 0.3333, 0.6667, 0.484], ["Ga", 0.3333, 0.1667, 0.484], ["Ga", 0.5, 0.5, 0.484], ["Ga", 0.6667, 0.8333, 0.484], ["Ga", 0.5, 0.0, 0.484], ["Ga", 0.6667, 0.3333, 0.484], ["Ga", 0.8333, 0.6667, 0.484], ["Ga", 0.8333, 0.1667, 0.484], ["N", 0.1667, 0.6667, 0.4705], ["N", 0.3333, 1.0, 0.4705], ["N", 0.1667, 0.1667, 0.4705], ["N", 0.3333, 0.5, 0.4705], ["N", 0.5, 0.8333, 0.4705], ["N", 0.5, 0.3333, 0.4705], ["N", 0.6667, 0.6667, 0.4705], ["N", 0.8333, 1.0, 0.4705], ["N", 0.6667, 0.1667, 0.4705], ["N", 0.8333, 0.5, 0.4705], ["N", 0.0, 0.8333, 0.4705], ["N", 1.0, 0.3333, 0.4705], ["Ga", 0.1667, 0.6667, 0.4291], ["Ga", 0.3333, 1.0, 0.4291], ["Ga", 0.1667, 0.1667, 0.4291], ["Ga", 0.3333, 0.5, 0.4291], ["Ga", 0.5, 0.8333, 0.4291], ["Ga", 0.5, 0.3333, 0.4291], ["Ga", 0.6667, 0.6667, 0.4291], ["Ga", 0.8333, 1.0, 0.4291], ["Ga", 0.6667, 0.1667, 0.4291], ["Ga", 0.8333, 0.5, 0.4291], ["Ga", 0.0, 0.8333, 0.4291], ["Ga", 1.0, 0.3333, 0.4291], ["N", 0.0, 0.5, 0.4155], ["N", 0.1667, 0.8333, 0.4155], ["N", 0.0, 0.0, 0.4155], ["N", 0.1667, 0.3333, 0.4155], ["N", 0.3333, 0.6667, 0.4155], ["N", 0.3333, 0.1667, 0.4155], ["N", 0.5, 0.5, 0.4155], ["N", 0.6667, 0.8333, 0.4155], ["N", 0.5, 0.0, 0.4155], ["N", 0.6667, 0.3333, 0.4155], ["N", 0.8333, 0.6667, 0.4155], ["N", 0.8333, 0.1667, 0.4155], ["Ga", 0.0, 0.5, 0.3741], ["Ga", 0.1667, 0.8333, 0.3741], ["Ga", 0.0, 0.0, 0.3741], ["Ga", 0.1667, 0.3333, 0.3741], ["Ga", 0.3333, 0.6667, 0.3741], ["Ga", 0.3333, 0.1667, 0.3741], ["Ga", 0.5, 0.5, 0.3741], ["Ga", 0.6667, 0.8333, 0.3741], ["Ga", 0.5, 0.0, 0.3741], ["Ga", 0.6667, 0.3333, 0.3741], ["Ga", 0.8333, 0.6667, 0.3741], ["Ga", 0.8333, 0.1667, 0.3741], ["N", 0.1667, 0.6667, 0.3605], ["N", 0.3333, 1.0, 0.3605], ["N", 0.1667, 0.1667, 0.3605], ["N", 0.3333, 0.5, 0.3605], ["N", 0.5, 0.8333, 0.3605], ["N", 0.5, 0.3333, 0.3605], ["N", 0.6667, 0.6667, 0.3605], ["N", 0.8333, 1.0, 0.3605], ["N", 0.6667, 0.1667, 0.3605], ["N", 0.8333, 0.5, 0.3605], ["N", 0.0, 0.8333, 0.3605], ["N", 1.0, 0.3333, 0.3605], ["H", 0.3333, 1.0, 0.3389], ["H", 0.1667, 0.1667, 0.3389], ["H", 0.3333, 0.5, 0.3389], ["H", 0.5, 0.8333, 0.3389], ["H", 0.6667, 0.6667, 0.3389], ["H", 0.6667, 0.1667, 0.3389], ["H", 0.8333, 0.5, 0.3389], ["H", 0.0, 0.8333, 0.3389], ["H", 1.0, 0.3333, 0.3389], ["Ga", 0.9949, 0.4993, 0.9999], ["Ga", 0.1596, 0.8298, 0.0015], ["Ga", 0.9978, 0.0007, 0.9987], ["Ga", 0.1625, 0.3322, 0.0017], ["Ga", 0.3288, 0.6636, 0.0005], ["Ga", 0.3292, 0.1637, 0.0014], ["Ga", 0.4982, 0.5005, 0.9999], ["Ga", 0.6674, 0.8342, 0.9984], ["Ga", 0.4953, 0.9969, 0.9989], ["Ga", 0.6618, 0.333, 0.0016], ["Ga", 0.8321, 0.6692, 0.9992], ["Ga", 0.8313, 0.1681, 0.9994], ["N", 0.1624, 0.6628, 0.0143], ["N", 0.3298, 0.9969, 0.0133], ["N", 0.1629, 0.1649, 0.0141], ["N", 0.3315, 0.4998, 0.0139], ["N", 0.4981, 0.8314, 0.0122], ["N", 0.4965, 0.3328, 0.014], ["N", 0.6636, 0.6661, 0.0131], ["N", 0.8314, 0.0028, 0.013], ["N", 0.6615, 0.1641, 0.013], ["N", 0.8306, 0.5014, 0.0133], ["N", 0.9966, 0.8347, 0.0141], ["N", 0.9972, 0.3348, 0.0136], ["Ga", 0.166, 0.6658, 0.0552], ["Ga", 0.3332, 0.9995, 0.0549], ["Ga", 0.1654, 0.1656, 0.0551], ["Ga", 0.3335, 0.5002, 0.055], ["Ga", 0.5004, 0.8332, 0.0542], ["Ga", 0.4996, 0.3337, 0.0552], ["Ga", 0.6665, 0.6668, 0.0544], ["Ga", 0.8334, 0.0005, 0.0543], ["Ga", 0.666, 0.1658, 0.0546], ["Ga", 0.8336, 0.5012, 0.0548], ["Ga", 0.9992, 0.8338, 0.0549], ["Ga", 0.9995, 0.3337, 0.055], ["N", 0.0, 0.5, 0.0685], ["N", 0.1667, 0.8333, 0.0685], ["N", 0.0, 0.0, 0.0685], ["N", 0.1667, 0.3333, 0.0685], ["N", 0.3333, 0.6667, 0.0685], ["N", 0.3333, 0.1667, 0.0685], ["N", 0.5, 0.5, 0.0685], ["N", 0.6667, 0.8333, 0.0685], ["N", 0.5, 0.0, 0.0685], ["N", 0.6667, 0.3333, 0.0685], ["N", 0.8333, 0.6667, 0.0685], ["N", 0.8333, 0.1667, 0.0685], ["Ga", 0.0, 0.5, 0.11], ["Ga", 0.1667, 0.8333, 0.11], ["Ga", 0.0, 0.0, 0.11], ["Ga", 0.1667, 0.3333, 0.11], ["Ga", 0.3333, 0.6667, 0.11], ["Ga", 0.3333, 0.1667, 0.11], ["Ga", 0.5, 0.5, 0.11], ["Ga", 0.6667, 0.8333, 0.11], ["Ga", 0.5, 0.0, 0.11], ["Ga", 0.6667, 0.3333, 0.11], ["Ga", 0.8333, 0.6667, 0.11], ["Ga", 0.8333, 0.1667, 0.11], ["N", 0.1667, 0.6667, 0.1235], ["N", 0.3333, 1.0, 0.1235], ["N", 0.1667, 0.1667, 0.1235], ["N", 0.3333, 0.5, 0.1235], ["N", 0.5, 0.8333, 0.1235], ["N", 0.5, 0.3333, 0.1235], ["N", 0.6667, 0.6667, 0.1235], ["N", 0.8333, 1.0, 0.1235], ["N", 0.6667, 0.1667, 0.1235], ["N", 0.8333, 0.5, 0.1235], ["N", 0.0, 0.8333, 0.1235], ["N", 1.0, 0.3333, 0.1235], ["Ga", 0.1667, 0.6667, 0.165], ["Ga", 0.3333, 1.0, 0.165], ["Ga", 0.1667, 0.1667, 0.165], ["Ga", 0.3333, 0.5, 0.165], ["Ga", 0.5, 0.8333, 0.165], ["Ga", 0.5, 0.3333, 0.165], ["Ga", 0.6667, 0.6667, 0.165], ["Ga", 0.8333, 1.0, 0.165], ["Ga", 0.6667, 0.1667, 0.165], ["Ga", 0.8333, 0.5, 0.165], ["Ga", 0.0, 0.8333, 0.165], ["Ga", 1.0, 0.3333, 0.165], ["N", 0.0, 0.5, 0.1785], ["N", 0.1667, 0.8333, 0.1785], ["N", 0.0, 0.0, 0.1785], ["N", 0.1667, 0.3333, 0.1785], ["N", 0.3333, 0.6667, 0.1785], ["N", 0.3333, 0.1667, 0.1785], ["N", 0.5, 0.5, 0.1785], ["N", 0.6667, 0.8333, 0.1785], ["N", 0.5, 0.0, 0.1785], ["N", 0.6667, 0.3333, 0.1785], ["N", 0.8333, 0.6667, 0.1785], ["N", 0.8333, 0.1667, 0.1785], ["Ga", 0.0, 0.5, 0.2199], ["Ga", 0.1667, 0.8333, 0.2199], ["Ga", 0.0, 0.0, 0.2199], ["Ga", 0.1667, 0.3333, 0.2199], ["Ga", 0.3333, 0.6667, 0.2199], ["Ga", 0.3333, 0.1667, 0.2199], ["Ga", 0.5, 0.5, 0.2199], ["Ga", 0.6667, 0.8333, 0.2199], ["Ga", 0.5, 0.0, 0.2199], ["Ga", 0.6667, 0.3333, 0.2199], ["Ga", 0.8333, 0.6667, 0.2199], ["Ga", 0.8333, 0.1667, 0.2199], ["N", 0.1667, 0.6667, 0.2335], ["N", 0.3333, 1.0, 0.2335], ["N", 0.1667, 0.1667, 0.2335], ["N", 0.3333, 0.5, 0.2335], ["N", 0.5, 0.8333, 0.2335], ["N", 0.5, 0.3333, 0.2335], ["N", 0.6667, 0.6667, 0.2335], ["N", 0.8333, 1.0, 0.2335], ["N", 0.6667, 0.1667, 0.2335], ["N", 0.8333, 0.5, 0.2335], ["N", 0.0, 0.8333, 0.2335], ["N", 1.0, 0.3333, 0.2335], ["H", 0.3333, 1.0, 0.2551], ["H", 0.1667, 0.1667, 0.2551], ["H", 0.3333, 0.5, 0.2551], ["H", 0.5, 0.8333, 0.2551], ["H", 0.6667, 0.6667, 0.2551], ["H", 0.6667, 0.1667, 0.2551], ["H", 0.8333, 0.5, 0.2551], ["H", 0.0, 0.8333, 0.2551], ["H", 1.0, 0.3333, 0.2551], ["O", 0.1319, 0.7838, 0.9639], ["O", 0.2438, 0.1185, 0.798], ["Ta", 0.16, 0.6636, 0.9416], ["Ta", 0.885, 0.8666, 0.6642], ["O", 0.1492, 0.0322, 0.7386], ["O", 0.8439, 0.7412, 0.8554], ["Ta", 0.3422, 0.7008, 0.7069], ["O", 0.6091, 0.58, 0.7509], ["Ta", 0.4056, 0.0931, 0.8081], ["Ta", 0.3534, 0.9861, 0.6528], ["Ta", 0.7225, 0.7839, 0.8741], ["O", 0.5519, 0.6536, 0.86], ["Ta", 0.63, 0.4257, 0.7596], ["O", 0.731, 0.3967, 0.7303], ["O", 0.6847, 0.1861, 0.8615], ["O", 0.6955, 0.8414, 0.9602], ["O", 0.9303, 0.2533, 0.8831], ["O", 0.3264, 0.1752, 0.9622], ["O", 0.2752, 0.8255, 0.9165], ["O", 0.107, 0.5207, 0.8471], ["O", 0.188, 0.6294, 0.7886], ["Ta", 0.8396, 0.8378, 0.9397], ["O", 0.5505, 0.9258, 0.8954], ["O", 0.9156, 0.9692, 0.7002], ["Ta", 0.5524, 0.2307, 0.7044], ["Ta", 0.6793, 0.7512, 0.7727], ["Ta", 0.2865, 0.1872, 0.7608], ["O", 0.6668, 0.1578, 0.9191], ["O", 0.3273, 0.5876, 0.742], ["O", 0.9582, 0.6855, 0.7297], ["O", 0.3657, 0.0294, 0.7664], ["O", 0.8503, 0.5064, 0.6795], ["O", 0.477, 0.9838, 0.9599], ["Ta", 0.1902, 0.7044, 0.8258], ["Ta", 0.8002, 0.3316, 0.9406], ["Ta", 0.5149, 0.9879, 0.7595], ["O", 0.9923, 0.3829, 0.6814], ["O", 0.2962, 0.6399, 0.6336], ["O", 0.3708, 0.0733, 0.9023], ["Ta", 0.1659, 0.4799, 0.6542], ["O", 0.6158, 0.8804, 0.7685], ["Ta", 0.6874, 0.5301, 0.6574], ["O", 0.4645, 0.2009, 0.8444], ["O", 0.3592, 0.6944, 0.8344], ["O", 0.3856, 0.0858, 0.6887], ["O", 0.7203, 0.7066, 0.909], ["O", 0.6805, 0.2098, 0.6799], ["O", 0.8381, 0.6914, 0.6335], ["O", 0.6467, 0.4664, 0.8367], ["O", 0.2541, 0.4517, 0.8031], ["O", 0.8302, 0.1995, 0.6315], ["O", 0.0226, 0.8399, 0.6835], ["Ta", 0.1751, 0.9066, 0.8907], ["O", 0.7195, 0.3868, 0.633], ["O", 0.6723, 0.345, 0.962], ["O", 0.9863, 0.9891, 0.9602], ["O", 0.9835, 0.9818, 0.6337], ["O", 0.0077, 0.4853, 0.6329], ["O", 0.5373, 0.3452, 0.8904], ["O", 0.6035, 0.1222, 0.733], ["Ta", 0.747, 0.0693, 0.8836], ["O", 0.302, 0.9067, 0.8202], ["O", 0.8413, 0.8373, 0.7489], ["O", 0.0268, 0.4518, 0.744], ["O", 0.506, 0.9755, 0.6327], ["O", 0.3418, 0.3752, 0.8504], ["Ta", 0.1879, 0.4803, 0.7663], ["O", 0.0198, 0.8561, 0.9116], ["O", 0.5762, 0.7563, 0.6267], ["O", 0.5701, 0.3824, 0.6832], ["O", 0.4705, 0.4766, 0.9609], ["Ta", 0.4032, 0.5541, 0.8289], ["O", 0.0934, 0.5454, 0.9075], ["O", 0.1712, 0.3422, 0.6336], ["O", 0.1705, 0.3249, 0.9626], ["O", 0.8591, 0.4807, 0.8525], ["O", 0.8119, 0.4087, 0.9018], ["Ta", 0.4748, 0.0001, 0.9209], ["O", 0.4857, 0.2934, 0.7848], ["O", 0.5188, 0.739, 0.6913], ["O", 0.2154, 0.3076, 0.7583], ["O", 0.8398, 0.2136, 0.9615], ["O", 0.1458, 0.651, 0.7004], ["O", 0.7283, 0.69, 0.679], ["O", 0.1906, 0.0608, 0.868], ["O", 0.2906, 0.6434, 0.9613], ["Ta", 0.9624, 0.5346, 0.7139], ["O", 0.7668, 0.5053, 0.7869], ["O", 0.3885, 0.8514, 0.6767], ["O", 0.4516, 0.2759, 0.7341], ["O", 0.1488, 0.7736, 0.8643], ["O", 0.532, 0.6271, 0.8002], ["Ta", 0.349, 0.2441, 0.8732], ["O", 0.2839, 0.294, 0.9065], ["O", 0.0098, 0.6804, 0.8158], ["Ta", 0.6627, 0.3444, 0.8639], ["Ta", 0.3176, 0.3214, 0.9457], ["O", 0.5452, 0.498, 0.6326], ["O", 0.3846, 0.1413, 0.6314], ["Ta", 0.9815, 0.4418, 0.8768], ["O", 0.8142, 0.9664, 0.9053], ["O", 0.7979, 0.7585, 0.8023], ["O", 0.8345, 0.6929, 0.9609], ["O", 0.9793, 0.4981, 0.9587], ["O", 0.7391, 0.9553, 0.8542], ["O", 0.7471, 0.9484, 0.6627], ["O", 0.2759, 0.5206, 0.6865], ["Ta", 0.5603, 0.8483, 0.6577], ["Ta", 0.9888, 0.8816, 0.7228], ["O", 0.3895, 0.8385, 0.7359], ["Ta", 0.8226, 0.6205, 0.8226], ["Ta", 0.8355, 0.3306, 0.6564], ["O", 0.1959, 0.8579, 0.6336], ["O", 0.5662, 0.0829, 0.7971]]}, "definitions": "The barrier for holes is the channel's valence edge less the insulator's, and that for electrons is the insulator's conduction edge less the channel's. By our own rule, the glass's valence edge passes over one filled level for every 20 anions, which in oxides usually puts it 0.2 to 0.7 eV under the highest, and with nitrogen can put it further. Its conduction edge passes over up to as many empty levels that are spread over fewer than ten atoms.", "notes_on_the_results": {"known_limit": "Against 12 measured cases on GaN and SiC, ten of this method's conduction edges were within about 0.8 eV, as often high as low. MgO's was about 3 eV too low, and that of an oxide of Al and Ti 1.5 eV too high. So a change in the barrier for electrons between insulators was no better than predicting none. "}, "run_times": ["r²SCAN and HSE06 on the channel's crystal (4 atoms): 11 s on 16 vCPUs (Intel Xeon).", "melt, quench and vibrations of the glass with PET-MAD, 6 runs (98 atoms): 900 to 1,981 s each on 4 vCPUs (AMD EPYC, Intel Xeon).", "r²SCAN relaxation of the glass in the DFT code, 6 runs (98 atoms): 135 to 507 s each on 16 vCPUs (AMD EPYC, Intel Xeon).", "levels of the glass in the DFT code, once with HSE06 and twice with dielectric-dependent PBE0, 6 runs (98 atoms): 205 to 414 s each on 16 vCPUs (AMD EPYC).", "melt and quench of the insulator on the channel with PET-MAD, 10 runs (282 atoms): 647 to 1,406 s each on 16 vCPUs (AMD EPYC, Intel Xeon).", "r²SCAN relaxation of the stack in the DFT code, 10 runs (372 atoms): 353 to 814 s each on 16 vCPUs (AMD EPYC, Intel Xeon)."]}